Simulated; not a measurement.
{"property": "adsorption energy", "adsorbate": "AsH3", "adsorbate_name": "arsine", "adsorbate_formula": "H3As", "surface": "bare wurtzite ZnO(10-10)", "series": ["Adsorption of the hydrides of Ge, As, Se and Br on bare wurtzite ZnO(10-10), changing the element", "Adsorption of the hydrides of group 15 on bare wurtzite ZnO(10-10), changing the element", "Adsorption of AsH3 on the bare nonpolar faces of hexagonal semiconductors, changing the compound", "Adsorption of AsH3 on bare oxides, changing the oxide", "Adsorption of AsH3 on wurtzite ZnO(10-10), changing how the surface is ended"], "definition": "The energy of the slab with one adsorbate, less those of the relaxed clean slab and the free adsorbate, so that a negative one means binding. It has no zero-point, thermal or spin–orbit term.", "method": "Plane-wave PAW DFT, with a dipole correction and Gaussian smearing of 0.01 eV, extrapolated to none. r²SCAN+rVV10 relaxed the slabs at a cutoff of 570 eV with the Γ point. rev-vdW-DF2, RPBE-D3, HSE06-D3 and ωB97M-V are self-consistent single points on those structures, at 510 eV (570 for ωB97M-V). D3 is the dftd3 library's, with zero damping for RPBE and Becke–Johnson damping for HSE06. The free adsorbate is in a box, at Γ. The DFT code's cutoffs are the middle of a smooth edge, and its single points have its search for lower electronic states. The slab's runs have no spin, and that with the adsorbate was tested for a magnetic state.", "slab": "The slab was cut from the bulk crystal, with 4 bilayers, of which the lowest 2 are held. Its back is bare and relaxed. Its cell has 64 Zn and 64 O, and one adsorbate on one side, which is 0.75 per nm².", "search": "The learned potential PET-MAD with D3 proposed poses from 80 starts and 48 further moves. DFT took a few steps in 10 trials, and went on to relax 5. The search was for the whole molecule, and didn't look for its reactions, whose products may lie much lower. Starts were put in contact, so a barrier may lie between the gas and a structure here.", "known_errors": "Against 25 measured energies of small molecules on bare MgO, TiO₂ and ZnO, r²SCAN+rVV10 passed our check. It missed them by 0.12 eV on average (20% of their mean), always binding too strongly, and changes between like cases by 0.08 eV (23%). The other methods' errors in the energies were 9% in rev-vdW-DF2, 17% in RPBE-D3, 24% in HSE06-D3 and 19% in ωB97M-V. None of those adsorbates had As, so this case counts as unchecked. In 76 adsorptions of molecules on silicon and, less often, its oxide and nitride, mostly weak ones, the mean differences from our values corrected to CCSD(T) were 8% (0.05 eV) for r²SCAN+rVV10, 10% for rev-vdW-DF2, 12% for ωB97M-V, 15% for RPBE-D3 and 17% for HSE06-D3. In 70 random cases, two searches that were at least as thorough as this one differed by over 0.05 eV in five (by up to 1.2 eV, or about 50%), and in a sixth only one of them found a minimum with the molecule whole. So a lower structure is missed in a few per cent or more. In 25 cases, 1.3 to 2 times the area moved the energy by 0.02 eV on average (1%), and 0.19 at most. In 27 cases on nine crystalline faces, a slab half as thick again moved it by 0.01 eV on average (1%) and 0.08 at most, but on rutile TiO₂(110) the thickness moved it by up to 0.3 eV (12%).", "adsorption_energy_eV": {"r²SCAN+rVV10": -0.88, "rev-vdW-DF2": -0.75, "RPBE-D3": -0.83, "HSE06-D3": -0.94, "ωB97M-V": -0.84}, "agreement": "The 5 functionals agree on the sign. They span 0.19 eV, or 22% of r²SCAN+rVV10's value.", "log10_of_the_desorption_rate_per_s": {"about": "Only an estimate, which takes the binding energy for the barrier. Its prefactor of 1e15 per second is assumed, and could be off by two or three powers of ten. Each 0.1 eV of error in the energy is about another, and r²SCAN+rVV10 mostly binds too strongly, so the true rate is probably higher, and may lie outside the range. A reaction may come first.", "150 °C": {"r²SCAN+rVV10": 5, "range_over_the_functionals": [4, 6]}, "300 °C": {"r²SCAN+rVV10": 7, "range_over_the_functionals": [7, 8]}}, "in_r²SCAN+rVV10": {"geometry": {"about": "A bond here is a distance within 0.4 Å of the sum of two covalent radii, or 0.3 Å with H.", "binding": "Its As is bonded to 1 Zn of the surface.", "bonds_to_the_surface": {"adsorbate As (which had bonds to 3 H) to surface Zn (which had bonds to 3 O)": {"ang": [2.5], "bond_index_ICOBI": [0.28]}}, "height_of_its_lowest_As_over_the_outermost_O_ang": 2.11, "its_most_changed_bonds_free_and_adsorbed_ang": {"As–H": [[1.516, 1.497], [1.516, 1.497], [1.516, 1.511]]}, "angles_free_and_adsorbed_deg": {"at its bonded As": [[91.4, 91.4, 91.5], [97.8, 97.8, 99.2]]}, "largest_move_in_the_slab_but_for_H_ang": {"Zn": 0.35}, "shortest_distance_to_its_periodic_images_ang": 8.86}, "parts_of_the_energy_eV": {"straining_the_slab": 0.21, "straining_the_adsorbate": 0.09, "joining_the_two_in_those_shapes": -1.18}, "rVV10's_term_within_the_whole_eV": -0.19, "bader_charges_e": {"net_on_the_adsorbate's_atoms": 0.18, "at_its_closest_bonds_before_and_after": {"adsorbate As (which had bonds to 3 H)": [0.75, 0.79], "surface Zn (which had bonds to 3 O)": [1.25, 1.19]}}, "dipole_of_the_free_adsorbate_debye": 0.24, "shift_of_the_vacuum_level_on_adsorption_eV": -0.56, "vibrations": {"about": "Harmonic and unscaled. The slab is fixed but for atoms bonded to the adsorbate (unless 6.5 or more times as heavy as their partner), so some modes are partly the slab's. The zero-point change is with all of it fixed. The adsorbed list has only modes with over 12% of their kinetic energy on the adsorbate, so it may lack the As–Zn stretching against the surface, in which mostly the slab's lighter atom moves. Modes against the surface are rough, and those under 100 cm⁻¹ aren't listed.", "free_per_cm": [2204, 2204, 2187, 1021, 1020, 929], "adsorbed_per_cm": [2295, 2276, 2213, 1009, 993, 887, 365, 299, 225, 200, 172, 106], "change_of_zero_point_energy_on_adsorption_eV": 0.07}, "structure": {"about": "In Å, from the slab's nearest atom, with z along the outward normal.", "cell_ang": [[12.903, 0.0, 0.0], [0.0, 10.392, 0.0], [0.0, 0.0, 26.0]], "adsorbate": ["As -0.01 -1.31 2.14", "H 1.12 -2.24 2.43", "H -0.02 -0.57 3.45", "H -1.16 -2.23 2.41"], "nearest_atoms_of_the_slab": ["Zn 0.00 0.00 0.00", "O 0.00 -3.27 0.03", "Zn -1.62 -2.65 -0.84", "O -3.21 -3.27 0.03", "Zn 1.62 -2.65 -0.83", "O 3.21 -3.28 0.03", "O -1.59 -0.69 -0.94", "O 1.60 -0.69 -0.94", "O 0.00 1.87 0.02", "Zn 0.00 -5.08 -0.34"]}}, "orbital_levels_from_the_vacuum_eV": {"about": "A thin slab's edges differ from a thick crystal's, and may be those of either face. An empty level within 1.2 eV of the vacuum is left out.", "r²SCAN+rVV10": {"clean_slab_over_the_whole_zone": {"highest_filled": -5.9, "lowest_empty": -4.64}, "free_adsorbate": {"highest_filled": -7.06}, "with_the_adsorbate_on_the_mesh": {"highest_filled": -5.35, "lowest_empty": -4.07, "shares_of_those_on_the_adsorbate": [0.0, 0.01]}}, "HSE06": {"clean_slab_over_the_whole_zone": {"highest_filled": -6.7, "lowest_empty": -4.16}, "free_adsorbate": {"highest_filled": -7.54}, "with_the_adsorbate_on_the_mesh": {"highest_filled": -6.18, "lowest_empty": -3.61, "shares_of_those_on_the_adsorbate": [0.0, 0.01]}}}, "runs_below": "They are those on the slab with its adsorbate, and any that ran out of memory. The references' had like inputs, and are left out with their warnings. The first steps were stopped after six on purpose, which the DFT code can call a failure.", "run_times": ["search for poses with the learned potential PET-MAD-S 1.6.0 and D3 (132 atoms): 1,351 s on 16 vCPUs (AMD EPYC).", "r²SCAN+rVV10 first steps from several poses in the DFT code, 3 runs (132 atoms): 240 to 872 s each on 8 vCPUs (Intel Xeon).", "r²SCAN+rVV10 relaxation, 4 runs (132 atoms): 98 to 220 s each on 8 vCPUs (AMD EPYC).", "r²SCAN+rVV10 forces at displaced structures, for vibrations, in the DFT code (132 atoms): 843 s on 8 vCPUs (AMD EPYC).", "r²SCAN+rVV10 single point (132 atoms): 215 s on 8 vCPUs (AMD EPYC).", "rev-vdW-DF2 and RPBE single points (132 atoms): 60 s on 8 vCPUs (AMD EPYC).", "HSE06 single point (132 atoms): 796 s on 8 vCPUs (Intel Xeon).", "ωB97M-V single point (132 atoms): 2,384 s on 8 vCPUs (Intel Xeon)."]}